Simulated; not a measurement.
{"formula": "Ca3Au2Ga", "space_group": "P4/mmm", "property": "optical response and colour of a metal", "method": {"name": "r²SCAN", "program": "dft", "known_error": "In our tests on 21 metals, its reflectance near 633 nm missed the measured one by 4 percentage points in the median, but by 19 to 28 in copper, TiN and AuAl₂, and in an earlier test by 38 in VN."}, "notes": ["The spectrum is that of independent particles, without local fields or spin–orbit coupling. The free electrons' damping isn't calculated, but taken as 0.1 eV. The transitions between bands are smeared by 0.1 eV, and their lifetimes, which would smooth peaks and dips, are left out.", "A reflectance is a flat surface's at normal incidence, and the colour is that of its mirror reflection in daylight. They and ε are means over polarisations. The film is free-standing and has that mean ε, and the sunlight is AM1.5G. The sphere is far smaller than the wavelength, and a value for a range is a mean over photon energy. The dip is the lowest clear local minimum from 390 to 750 nm, and its place is only rough.", "r²SCAN puts the filled d bands of Au too high, so any transitions from them begin too low, in a true metal by some tenths of an eV.", "The lowest plasmon is taken as the first energy at which ε₁ rises through zero with an ε₂ under 2, or under 5 if that zero is sharp. The strongest peak of energy loss can lie far higher. Over 8 eV ε₁ often grazes zero, so the plasmon can be many eV wide, and another zero could have counted. Its energy hasn't been tested against measurement."], "values": {"unscreened_plasma_energy_of_free_electrons_eV": 5.77, "least_unscreened_plasma_energy_over_polarisations_eV": 4.96, "polarisation_of_plasmon_and_onset": "across c", "lowest_plasmon_eV": 11.08, "interband_onset_eV": null, "reflectance_percent": {"450 nm": 46, "550 nm": 49, "633 nm": 69, "650 nm": 73}, "permittivity_at_633_nm": {"ε1": -7.1, "ε2": 4.9}, "dip_in_reflectance": {"wavelength_nm": 560, "reflectance_percent": 48}, "interband_ε2": {"0.5 eV": 73, "0.75 eV": 32, "1 eV": 15, "1.25 eV": 9.1, "1.5 eV": 8.9, "2 eV": 4.6, "3 eV": 6.2, "5 eV": 5.1}, "plasmonic_quality_−ε1/ε2_at_633_nm": 1.5, "colour_CIELAB": {"L*": 78, "a*": 6, "b*": 7, "C*": 9}, "sunlight_absorbed_by_an_opaque_piece_percent": 28, "daylight_through_a_10_nm_film_percent": 52, "width_of_hyperbolic_range_eV": 0.0, "absorption_of_a_small_sphere_in_water_um2_per_um3": {"400 to 700 nm": 38, "700 to 1350 nm": 3.8}, "mean_interband_ε2_from_800_to_2500_nm": 23}, "structure": {"cell": {"a": 3.567, "c": 11.219}, "sites": [["Ca", "1a", 0, 0, 0], ["Ca", "2g", 0, 0, 0.3277], ["Au", "2h", 0.5, 0.5, 0.1661], ["Ga", "1d", 0.5, 0.5, 0.5]], "relaxed_in": "r²SCAN", "starting_structure": "a calculated one from the Alexandria database"}, "ground_state": {"method": "r²SCAN", "program": "dft", "energy_above_hull_meV_per_atom": 51, "magnetic_order": "none"}, "notes_on_the_results": {"notes": ["The free electrons' plasma energy is 5.77 eV (6.1 across c and 5.0 along c). The plasmon is given for light polarised across c, where the crystal conducts best. That polarisation's ε₁ first rises through zero at 4.58 eV, but with an ε₂ of 3.0 that is too damped to count as a plasmon. With such a loss a zero counts only if its width is under a fifth of its energy, and this one's width is 1.12 eV. The lowest zero that is sharp, or has little loss, is the plasmon at 11.08 eV.", "Up to 8 eV, the mean ε₂ of the transitions between bands has local peaks of 7.1 at 2.4 eV and 5.6 at 5.1 eV. For light polarised across c, the ε₂ of the transitions between bands is already over 1 at 0.3 eV, the lowest energy that is looked at, so no onset is given. A clear window, in which it stays under 1 just above the plasmon, is looked for only where the plasmon lies under 5 eV.", "At 633 nm, depending on the polarisation, it reflects 67% across c and 73% along c, a contrast of 6 points.", "Between 0.5 and 5 eV, a small sphere of it in water absorbs with its most prominent peak at 4.24 eV, where its cross-section for each volume is 81 μm² per μm³ and ε is −1.4 + 3.6i for the polarisation that absorbs most. The sphere's plasmon needs ε₁ near −3.5 and a small ε₂.", "From 4.04 eV to 4.57 eV, ε₁ is negative for one polarisation and positive for another, and that is the widest of several such stretches. But to count as hyperbolic it has to be larger in size than ε₂ in both, and no such range is 0.05 eV wide. Within that stretch it comes nearest at 4.41 eV, where ε is −0.82 + 3.2i across c and 0.86 + 3.4i along c."]}, "run_times": {"this_property": ["r²SCAN single point with independent-particle optics (6 atoms, 432 k-points, 99 bands, k·p interpolation between the k-points): 51 s on 4 vCPUs (AMD EPYC)."]}}